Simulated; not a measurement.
{"material": "amorphous La₂Si₂O₇", "defect": "Zr in place of La", "method": "These results are calculated by density functional theory, in the hybrid HSE06 unless a key names another functional. The film is modelled by 6 periodic cells, with no surface, which were chosen from 8 for a low energy, a wide gap and few dangling bonds. First the learned potential PET-MAD-S 1.6 quenched them from the melt at about 70 K/ps, with springs to keep hot anions from pairing. r²SCAN then aged each by keeping whichever of over 100 local disturbances lowered it, and r²SCAN+rVV10 relaxed it to zero stress. Plain r²SCAN then relaxed its atoms once more. Each site is a random La atom of a cell. The film only relaxes about the defect, and isn't melted or annealed with it, so an impurity that was there during growth may be bonded otherwise. Our plane-wave PAW DFT code relaxed each charge at fixed volume and spin, first in r²SCAN (500 eV) from distorted starts and from the neighbouring charges' structures, and then in HSE06 (450 eV) from the best of those, at Γ. Spin–orbit coupling and zero-point motion are left out. Charged cells have Kumagai and Oba's correction, and vertical levels that of Gake et al., both in our own code, with the film's dielectric constants from perturbation theory in r²SCAN, at Γ in one to three of its cells.", "known_error": "In our tests, mostly on vacancies, H and main-group guests in oxides and nitrides, a site's thermodynamic level in HSE06 moved by 0.05 eV in VASP at the same structures (root mean square), by 0.2 in a cell four times as large, and by 0.2 with 60% more starts, which moved a mean of six sites by 0.1. Most hardly moved, and a few by 1 eV or more. Those starts moved HSE06's vertical levels by 0.4 eV, and formation energies in both HSE06 and r²SCAN by 0.2, apart from two sites in Si₃N₄. Where we compared them, HSE06's gaps of such cells lay from about 1.5 eV under measured ones (SiO₂ and AlN) to about 1 over (Nb₂O₅), so whether a level near an edge is in a real film's gap isn't settled.", "check_against_measurements": "In HSE06, eleven vertical levels in amorphous oxides were 0.9 eV from measured absorption, photoemission and detrapping energies (root mean square), which misses our bar of 0.6, though an absorption also has the attraction that these leave out. The error in a change was 1.2 eV, against 2.1 for predicting none. HSE06's thermodynamic levels in two silicate glasses failed against redox potentials in melts: under 80% of pairs were in order, and changes were worse than predicting none. A melt compensates each charge and these cells don't, and the errors follow the defect's charge, by about 1 eV for each unit.", "definitions": "A level is the Fermi level at which two relaxed charges are equal in energy, whatever barrier lies between them. A vertical level keeps the atoms of its first charge, and has no attraction between electron and hole. Each method's edges are its own highest filled and lowest empty levels of the same cell with nothing added. They can be tail states, and they and the film's own traps can lie on the miscoordinated atoms that a fast quench leaves. U is the level at which a charge gains an electron less that at which it loses one. It is given only at sites where every carrier is on or beside the defect, and the spin on the Zr changes in both steps with no bond between anions made or broken, so its mean needn't be the difference of the mean levels. A carrier counts as spread if under about half of it lies in a sphere of 15 atoms' volume. So small a cell can't hold a shallow, hydrogen-like state. A state with no unpaired electron is spin-restricted. Each method has its own state of each charge, which is the lowest that it found, except that one with a spread carrier has to be 0.7 eV lower to count, and one with a carrier trapped elsewhere 0.5 eV. Charges that weren't tried can be lower, as the film itself can trap further carriers. A bond is any contact within 0.45 Å of the covalent radii's sum that no third atom bridges at over 80°. Formation energies have the Fermi level at the method's own valence edge, and exchange atoms with ω-Zr and double hcp La. They leave out what the glass itself gained, where undoing the defect shows a gain. If the Zr held all the change, its formal valence would be the charge plus 3. An atom's spin or share is that in its Voronoi cell.", "charges_tried": ["+1", "0", "−1"], "site": "2 of 6", "place_angstrom": [5.8, 3.87, 4.61], "bonds_of_the_La_that_was_there_in_r2scan": "O at 2.36, O at 2.43, O at 2.52, O at 2.53, O at 2.59, O at 2.61 Å", "the_host_cells_atoms_by_number_of_bonds_in_r2scan": {"La": {"6": 3, "7": 6, "8": 11}, "O": {"2": 3, "3": 46, "4": 21}, "Si": {"4": 20}}, "structure_before_relaxing_made_from_the_r2scan_host": {"lattice_angstrom": [[11.827, -0.189, -0.436], [-0.199, 11.083, 0.387], [-0.418, 0.364, 11.994]], "positions_angstrom": {"La1": [1.03, 6.84, 3.81], "La2": [10.43, 5.67, 6.01], "La3": [8.43, 5.66, 9.57], "La4": [3.99, 1.27, 1.88], "La5": [2.91, 9.39, 6.31], "La6": [5.82, 4.3, 0.14], "La7": [7.05, 10.59, 5.03], "La8": [8.84, 6.11, 2.24], "La9": [1.8, 6.75, 9.69], "La10": [2.69, 10.22, 9.88], "La11": [7.77, 9.98, 1.3], "La12": [11.55, 1.12, 1.29], "La13": [2.99, 3.25, 8.86], "La14": [9.23, 2.0, 6.92], "La15": [5.1, 6.84, 8.0], "La16": [2.03, 3.06, 4.61], "La17": [10.99, 10.38, 5.57], "La18": [10.89, 8.59, 11.68], "La19": [8.29, 9.49, 8.28], "O20": [2.77, 7.09, 5.68], "O21": [8.95, 10.99, 6.29], "O22": [1.11, 5.15, 5.8], "O23": [4.07, 0.0, 7.26], "O24": [2.17, 2.31, 6.85], "O25": [2.13, 4.99, 2.81], "O26": [11.23, 2.18, 9.66], "O27": [1.05, 8.43, 1.99], "O28": [6.11, 4.75, 8.75], "O29": [0.45, 8.97, 9.79], "O30": [10.27, 4.05, 8.0], "O31": [6.45, 2.63, 1.75], "O32": [5.21, 0.39, 9.42], "O33": [1.73, 1.18, 9.04], "O34": [5.89, 10.26, 2.7], "O35": [4.79, 6.58, 1.01], "O36": [1.58, 9.41, 4.34], "O37": [9.56, 0.3, 8.83], "O38": [3.09, 4.09, 12.76], "O39": [-0.1, 6.92, 8.24], "O40": [9.83, 8.36, 1.66], "O41": [7.16, 8.4, 6.33], "O42": [2.78, 8.4, 11.36], "O43": [4.95, 7.71, 3.37], "O44": [5.21, 2.36, 7.78], "O45": [7.23, 3.42, 6.64], "O46": [10.95, 10.37, 3.06], "O47": [11.35, 2.41, 3.29], "O48": [6.78, 0.2, 7.2], "O49": [1.0, 4.36, 9.55], "O50": [6.89, 7.72, 9.32], "O51": [4.47, 0.16, -0.29], "O52": [9.88, 7.75, 9.54], "O53": [4.22, 6.35, 10.51], "O54": [8.41, 6.4, 4.69], "O55": [9.17, 1.73, 11.07], "O56": [7.08, 7.73, 1.85], "O57": [10.85, 7.92, 4.13], "O58": [8.65, 9.45, 3.68], "O59": [6.31, 5.38, 2.65], "O60": [6.08, 6.04, 5.99], "O61": [8.91, 3.49, 2.67], "O62": [4.16, 2.32, 3.9], "O63": [11.52, 1.29, 6.61], "O64": [6.67, 1.3, 11.32], "O65": [3.29, 8.36, 8.47], "O66": [7.57, 3.89, 11.29], "O67": [4.69, 9.82, 4.89], "O68": [1.9, 2.44, 2.27], "O69": [10.53, 5.81, 0.51], "O70": [3.0, 5.49, 7.84], "O71": [7.98, 9.22, 11.2], "O72": [10.54, 4.64, 10.42], "O73": [7.57, 2.56, 9.08], "O74": [4.69, 2.82, 10.55], "O75": [8.45, 6.34, 7.27], "O76": [5.42, 8.64, 11.3], "O77": [10.81, 5.09, 3.42], "O78": [3.41, 9.66, 2.52], "O79": [0.43, 6.75, 11.61], "O80": [10.78, 11.03, 11.55], "O81": [7.37, 1.86, 4.06], "O82": [1.22, 10.73, 7.26], "O83": [10.42, 8.93, 7.3], "O84": [7.2, 6.57, 11.58], "O85": [9.87, 3.5, 5.2], "O86": [1.48, 11.13, 2.13], "O87": [0.69, 4.02, 0.8], "O88": [3.65, 4.54, 5.53], "O89": [8.69, 1.0, 1.83], "Si90": [10.1, 8.98, 3.14], "Si91": [1.76, 9.68, 2.75], "Si92": [4.15, 7.63, 11.54], "Si93": [7.51, 6.82, 5.98], "Si94": [6.5, 3.36, 8.05], "Si95": [2.63, 5.58, 6.24], "Si96": [6.91, 8.04, 10.94], "Si97": [-0.56, 5.61, 12.13], "Si98": [1.21, 1.16, 7.49], "Si99": [10.27, 0.93, 10.11], "Si100": [11.28, 3.74, 9.22], "Si101": [10.29, 3.56, 3.65], "Si102": [7.83, 2.18, 2.52], "Si103": [4.75, 9.32, 3.36], "Si104": [7.74, 2.42, 10.74], "Si105": [2.14, 3.92, 1.61], "Si106": [5.8, 6.87, 2.28], "Si107": [11.1, 8.06, 8.48], "Si108": [5.38, 0.68, 7.8], "Si109": [5.1, 1.28, 10.8], "Zr110": [5.8, 3.87, 4.61]}}, "gap_in_hse06_ev": 5.89, "gap_in_r2scan_ev": 4.62, "levels": [{"charges": "+1/0", "above_valence_edge_in_hse06_ev": 5.12, "below_conduction_edge_in_hse06_ev": 0.77, "above_valence_edge_in_r2scan_ev": 4.36}, {"charges": "0/−1", "above_valence_edge_in_hse06_ev": 3.67, "below_conduction_edge_in_hse06_ev": 2.23, "above_valence_edge_in_r2scan_ev": 2.84}, {"charges": "+1/−1", "above_valence_edge_in_hse06_ev": 4.39, "below_conduction_edge_in_hse06_ev": 1.5, "above_valence_edge_in_r2scan_ev": 3.6}], "vertical_levels": [{"from_charge": "0", "to_charge": "+1", "above_valence_edge_in_hse06_ev": 3.64, "below_conduction_edge_in_hse06_ev": 2.25}, {"from_charge": "−1", "to_charge": "0", "above_valence_edge_in_hse06_ev": 1.69, "below_conduction_edge_in_hse06_ev": 4.2}], "u_by_charge_in_hse06_ev": {"0": -1.46}, "gained_by_the_glass_itself_in_hse06_ev": 0.04, "states_in_hse06": [{"charge": "+1", "unpaired_electrons": 0, "lowest_of_the_charges_tried_at_fermi_levels": "below 4.39 eV", "formation_energy_in_r2scan_ev": -0.92, "correction_included_in_hse06_ev": 0.05, "bonds_of_the_added_Zr": "O at 2.06, O at 2.12, O at 2.13, O at 2.18, O at 2.23, O at 2.25 Å", "unpaired_electrons_tried_in_either_method": [0], "starts": {"HSE06": 1, "r²SCAN": 9}, "largest_force_ev_per_angstrom": 0.042, "relaxed_positions_of_atoms_that_moved_over_0.15_angstrom": {"La1": [0.89, 6.7, 3.38], "La4": [4.18, 1.33, 1.99], "La6": [5.87, 4.27, -0.02], "La8": [8.99, 6.1, 2.36], "La12": [11.85, 0.99, 1.38], "La16": [2.19, 3.25, 4.59], "La17": [10.79, 10.61, 5.49], "La18": [10.78, 8.67, 11.57], "O20": [3.54, 7.16, 6.1], "O21": [8.76, 11.14, 6.29], "O22": [1.47, 5.5, 5.57], "O24": [1.98, 2.52, 6.8], "O25": [2.34, 4.99, 2.72], "O27": [0.96, 8.6, 1.78], "O30": [10.22, 4.13, 8.11], "O31": [6.46, 2.62, 1.58], "O32": [5.07, 0.36, 9.49], "O33": [1.7, 1.11, 8.87], "O34": [5.9, 10.08, 2.71], "O35": [4.9, 6.45, 1.1], "O36": [1.75, 8.85, 4.21], "O38": [3.25, 3.94, 12.73], "O39": [-0.05, 7.03, 8.11], "O40": [9.71, 8.51, 1.55], "O43": [4.95, 7.62, 3.51], "O45": [6.97, 3.36, 6.54], "O46": [11.09, 10.25, 3.08], "O47": [11.32, 2.18, 3.37], "O48": [6.65, 0.11, 7.27], "O51": [4.45, 0.32, -0.16], "O56": [7.13, 7.47, 2.07], "O57": [10.76, 7.62, 3.75], "O58": [8.77, 9.44, 3.81], "O59": [6.13, 5.2, 3.08], "O60": [6.21, 5.87, 5.88], "O62": [4.37, 2.7, 3.96], "O63": [11.38, 1.31, 6.68], "O67": [4.54, 9.96, 4.78], "O69": [10.91, 5.87, 0.85], "O72": [10.52, 4.72, 10.56], "O76": [5.54, 8.59, 11.48], "O77": [10.92, 4.86, 3.5], "O78": [3.47, 9.4, 2.32], "O79": [0.39, 6.87, 11.5], "O81": [7.03, 2.31, 4.12], "O82": [1.15, 10.98, 6.8], "O83": [10.42, 9.06, 7.21], "O84": [7.41, 6.59, 11.52], "O86": [1.74, 11.12, 2.63], "O87": [0.94, 4.1, 0.68], "O88": [3.91, 4.55, 5.63], "O89": [8.27, 0.79, 2.34], "Si91": [1.89, 9.52, 2.74], "Si92": [4.24, 7.59, 11.66], "Si95": [2.92, 5.7, 6.27], "Si97": [-0.43, 5.68, 12.17], "Si98": [1.13, 1.23, 7.34], "Si101": [10.28, 3.37, 3.7], "Si102": [7.66, 2.26, 2.61], "Si105": [2.32, 3.9, 1.55], "Si106": [5.79, 6.69, 2.49], "Zr110": [5.77, 3.97, 4.77]}}, {"charge": "0", "unpaired_electrons": 1, "carriers": "on or beside the defect", "formation_energy_in_r2scan_ev": 3.44, "bonds_of_the_added_Zr": "O at 2.06, O at 2.25, O at 2.30, O at 2.34, O at 2.44, O at 2.49 Å", "atoms_with_most_spin": [{"atom": "Zr110", "spin": 0.77}], "other_minima": [{"uncorrected_energy_over_this_in_hse06_ev": 0.35, "unpaired_electrons": 1}], "unpaired_electrons_tried_in_either_method": [1], "starts": {"HSE06": 3, "r²SCAN": 15}, "largest_force_ev_per_angstrom": 0.018, "relaxed_positions_of_atoms_that_moved_over_0.15_angstrom": {"La1": [0.82, 6.76, 3.38], "La2": [10.5, 5.78, 5.91], "La4": [4.17, 1.3, 2.0], "La12": [11.75, 1.02, 1.41], "La16": [2.18, 3.26, 4.56], "La17": [10.8, 10.47, 5.57], "O20": [3.54, 7.19, 6.06], "O21": [8.79, 11.08, 6.36], "O22": [1.37, 5.61, 5.56], "O24": [2.03, 2.46, 6.75], "O25": [2.23, 5.03, 2.69], "O27": [1.02, 8.6, 1.75], "O28": [6.13, 4.75, 8.6], "O31": [6.46, 2.56, 1.59], "O32": [5.02, 0.39, 9.46], "O33": [1.69, 1.16, 8.88], "O36": [1.81, 8.86, 4.16], "O38": [3.22, 4.01, 12.73], "O45": [7.1, 3.27, 6.5], "O48": [6.62, 0.05, 7.27], "O51": [4.43, 0.35, -0.19], "O59": [6.29, 5.32, 2.8], "O60": [6.22, 5.84, 5.87], "O62": [4.38, 2.57, 3.98], "O66": [7.53, 3.9, 11.15], "O67": [4.55, 9.99, 4.75], "O69": [10.84, 5.85, 0.77], "O78": [3.52, 9.52, 2.28], "O81": [7.17, 1.93, 4.03], "O82": [1.14, 10.87, 6.93], "O84": [7.36, 6.56, 11.59], "O86": [1.68, 11.13, 2.59], "O87": [0.87, 4.04, 0.68], "O88": [3.79, 4.63, 5.44], "O89": [8.58, 0.92, 1.95], "Si91": [1.92, 9.55, 2.69], "Si95": [2.88, 5.74, 6.19], "Si98": [1.16, 1.21, 7.34]}}, {"charge": "−1", "unpaired_electrons": 0, "carriers": "on or beside the defect", "lowest_of_the_charges_tried_at_fermi_levels": "above 4.39 eV", "formation_energy_in_r2scan_ev": 6.28, "correction_included_in_hse06_ev": 0.11, "bonds_of_the_added_Zr": "O at 2.03, O at 2.07, O at 2.14, O at 2.23, O at 2.45, Si at 2.66 Å", "unpaired_electrons_tried_in_either_method": [0, 2], "starts": {"HSE06": 1, "r²SCAN": 32}, "largest_force_ev_per_angstrom": 0.023, "relaxed_positions_of_atoms_that_moved_over_0.15_angstrom": {"La1": [0.68, 6.67, 3.24], "La2": [10.48, 5.49, 6.06], "La3": [8.06, 5.07, 9.16], "La5": [2.7, 9.51, 6.29], "La8": [8.86, 5.82, 2.37], "La9": [1.75, 6.88, 9.61], "La11": [7.55, 9.85, 1.23], "La12": [11.62, 0.67, 1.41], "La13": [3.15, 3.51, 8.85], "La14": [9.09, 1.96, 7.39], "La15": [4.99, 7.0, 7.73], "La16": [1.85, 3.24, 4.53], "La17": [10.82, 10.99, 5.56], "La18": [10.63, 8.82, 11.45], "La19": [8.32, 9.41, 8.11], "O20": [3.34, 7.29, 5.94], "O21": [8.74, 11.14, 6.3], "O22": [1.16, 5.67, 5.5], "O23": [4.17, -0.17, 7.29], "O24": [1.9, 2.92, 6.88], "O26": [11.07, 2.31, 9.71], "O27": [0.88, 8.6, 1.72], "O28": [5.49, 4.75, 8.29], "O29": [0.62, 9.19, 9.44], "O31": [6.19, 2.52, 1.79], "O33": [2.04, 1.29, 8.81], "O34": [5.8, 10.07, 2.71], "O36": [1.65, 8.71, 4.17], "O37": [9.57, 0.15, 9.17], "O38": [3.12, 3.87, 12.78], "O39": [-0.08, 7.09, 8.04], "O40": [9.87, 9.54, 1.37], "O41": [7.16, 8.34, 6.14], "O43": [5.03, 7.6, 3.46], "O45": [7.54, 3.66, 7.25], "O46": [11.13, 10.11, 3.46], "O47": [11.14, 2.0, 3.43], "O48": [6.83, 0.18, 7.34], "O50": [6.8, 7.79, 9.14], "O51": [4.57, 0.3, -0.2], "O52": [9.98, 8.14, 9.25], "O53": [4.06, 6.23, 10.57], "O54": [8.59, 6.31, 4.68], "O55": [9.36, 1.53, 11.55], "O56": [7.16, 7.44, 1.86], "O57": [10.42, 7.53, 3.05], "O59": [6.16, 5.23, 2.84], "O60": [6.18, 5.92, 5.76], "O61": [8.74, 3.3, 2.85], "O62": [3.97, 2.62, 3.87], "O63": [11.47, 1.39, 7.01], "O64": [6.79, 1.22, 11.4], "O66": [7.65, 3.72, 11.87], "O67": [4.45, 9.87, 4.79], "O68": [1.65, 2.44, 2.12], "O69": [10.76, 5.85, 0.79], "O70": [2.82, 5.58, 7.72], "O71": [8.03, 8.84, 11.28], "O72": [10.4, 4.76, 10.45], "O73": [8.15, 2.69, 9.56], "O74": [4.87, 2.9, 10.56], "O76": [5.45, 8.47, 11.3], "O77": [10.81, 4.68, 3.5], "O78": [3.4, 9.29, 2.32], "O79": [0.13, 7.04, 11.35], "O80": [11.23, 11.18, 11.51], "O81": [6.74, 2.42, 4.3], "O82": [1.32, 11.47, 6.61], "O83": [10.57, 9.16, 6.98], "O84": [7.05, 6.27, 11.22], "O85": [9.82, 3.22, 5.37], "O86": [1.68, 11.04, 2.7], "O87": [0.93, 4.33, 0.49], "O88": [3.56, 4.76, 5.3], "O89": [8.05, 0.79, 2.62], "Si90": [9.99, 9.08, 2.94], "Si91": [1.82, 9.43, 2.73], "Si93": [7.57, 6.75, 5.86], "Si94": [5.94, 3.7, 7.06], "Si95": [2.65, 5.86, 6.12], "Si96": [6.89, 7.82, 10.77], "Si97": [-0.59, 5.79, 12.03], "Si98": [1.25, 1.52, 7.41], "Si99": [10.36, 0.97, 10.29], "Si100": [11.24, 3.87, 9.31], "Si101": [10.13, 3.22, 3.8], "Si102": [7.41, 2.24, 2.82], "Si103": [4.63, 9.17, 3.36], "Si104": [7.98, 2.37, 11.12], "Si106": [5.8, 6.73, 2.35], "Si107": [11.21, 8.31, 8.19], "Si109": [5.23, 1.36, 10.84], "Zr110": [5.32, 4.01, 4.5]}}]}